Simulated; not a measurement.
{"formula": "WB", "space_group": "I4_1/amd", "property": "dilute substitutional solute", "of": {"solute": "Al"}, "method": {"name": "r²SCAN supercell, relaxed in a fixed cell and corrected for its strain", "program": "dft", "known_error": "In pure non-magnetic metals, plain r²SCAN missed 22 measured heats of solution by 0.13 eV on average and up to 0.5, 32 changes of volume by 0.6 Å³ and up to 3.8, with transition metals' the worst, and 18 bindings with a vacancy by 0.07 eV and up to 0.2, and all three heats at saturation were 0.3 to 0.7 eV too high; no compound was checked."}, "notes": ["One atom of Al took the place of one of W or B in a supercell of 72 atoms that repeats every 9.4 Å, and the atoms were relaxed in the fixed cell. Each of two unlike sites was calculated.", "No site between the atoms was calculated. Each relaxation kept its starting symmetry, so a lower form with less would have been missed. Zero-point motion and the entropy of vibrations are left out.", "The values leave out spin–orbit coupling."], "values": {"replaces": "W", "heat_of_solution_from_its_element_eV": 0.43, "chemical_potential_of_the_replaced_atom_for_that_heat_from_its_element_eV": -0.41, "heat_of_solution_at_saturation_eV": 0.64, "change_of_volume_Å3_per_solute_atom": -1.4}, "structure": {"origin_choice": 2, "cell": {"a": 3.129, "c": 16.891}, "sites": [["W", "8e", 0, 0.25, 0.0719], ["B", "8e", 0, 0.25, 0.2188]], "relaxed_in": "r²SCAN", "starting_structure": "a measured one from the Crystallography Open Database"}, "ground_state": {"method": "r²SCAN", "program": "dft", "energy_above_hull_meV_per_atom": 0, "magnetic_order": "none"}, "notes_on_the_results": {"notes": ["Its heat of solution on W is 0.43 eV, counted from fcc Al (space group Fm-3m). That is for the growth of the host that favours the solute most, with a chemical potential, counted from the element at 0 K, of −0.41 eV for W, in equilibrium with solid WB₂ from our own calculations. It would be 2.36 eV on B, in the growth that favours each. So those differences aren't site preferences. In a growth in which the host is poorest in W, the Al prefers the site of W to that of B by 2.31 eV. In a growth in which the host is poorest in B, the Al prefers the site of W to that of B by 1.56 eV. At saturation the heat on W is 0.64 eV, with chemical potentials, counted from the elements at 0 K, of −0.22 eV for Al and −0.41 eV for W, in equilibrium with solid WB₂ from our own calculations and solid WAlB from the Materials Project. That heat depends on how stable solid WB₂ really is, for which only a predicted structure was used. The higher that is, the less dissolves.", "Relaxing moves the nearest atoms: 7 B by 0.03 Å inwards on average. By the cell's stress and the host's bulk modulus, each atom of Al would shrink the crystal by 1.4 Å³, or 14% of a mean atom's volume. No moment was put on the solute."]}, "run_times": {"this_property": ["Choice of a supercell: 2 s on 16 vCPUs (Intel Xeon).", "r²SCAN single point, 7 runs: from 26 s (8 atoms, 1,800 k-points) to 2.4 min (72 atoms, 200 k-points) on 16 vCPUs (AMD EPYC), summing to 8.5 min.", "r²SCAN relaxation in a fixed cell, 4 runs (72 atoms, 3×3×3 k-mesh): from 35 s (4 steps) to 68 s (5 steps) on 16 vCPUs (AMD EPYC), summing to 3.3 min.", "Together these used 3.2 vCPU-hours.", "Its runs, timed or not, include those on the perfect crystal, but not any shared ones behind its elements' energies and its competing phases."]}}